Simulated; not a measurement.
{"formula": "MgCo2Ge", "space_group": "Fm-3m", "property": "orbital make-up of the electronic states", "method": {"name": "r²SCAN, with Löwdin's projections of the states", "program": "our DFT code", "known_error": "In our tests on 61 crystals, our DFT code and VASP agreed within 0.05 eV on a centre and 1 point on a share nine times in ten, but another choice of orbitals often changes a share by 10 to 60% of itself, and typically moves a centre by 0.1 eV, or by 0.3 for an early metal's d and 0.7 for a metal's p."}, "notes": ["Our DFT code projects the states on free atoms' orbitals, made orthogonal by Löwdin's method, and our own script averages over energy, so counts and shares are approximate.", "A shell's centre is the mean energy of the middle 80% of its filled states, over all its element's atoms, and its marks are the means around their 10% and 90% points. Its count includes its share of the bonds, so a formally empty shell has one too.", "Energies are from the Fermi level, and states are counted down to −12 eV, or −17 for Ge 4s and Ge 4p. A shell may have gaps between its marks, so its centre is a mean and needn't be a level. Weight in a distant band can pull a mark far out, and the centre too.", "Densities of states are of both spins, and are converged to about 5%, except beside narrow peaks and in dips. Those at the Fermi level are averaged over about 0.1 eV, so beside a steep edge they take in its tail.", "The rest of the states lies in shells that aren't named, such as most elements' outer s, or in no orbital, as between the atoms. Most metals' empty p shells aren't projected on, so their neighbours' counts and shares take in part of that weight.", "The remaining notes are on the crystal's structure and ground state.", "r²SCAN puts the magnetic metals Cr, Fe and Co too low in energy beside many of their compounds, so one that has been made can seem unstable, most of all where that element is among its competing phases.", "r²SCAN can give a metal moments that are too large, or that the real one lacks, and can choose the wrong order."], "caution": "The crystal's structure or ground state is in some doubt; see the notes after the results.", "values": {"filled_shells": {"Co 3d": {"electrons_per_atom": 8.1, "centre_eV": -1.93, "lower_mark_eV": -3.8, "upper_mark_eV": -0.9}, "Ge 4s": {"electrons_per_atom": 1.5, "centre_eV": -10.01, "lower_mark_eV": -11.3, "upper_mark_eV": -6.0}, "Ge 4p": {"electrons_per_atom": 3.5, "centre_eV": -4.52, "lower_mark_eV": -6.6, "upper_mark_eV": -2.0}}, "states_at_the_fermi_level_per_eV_per_atom": 0.21, "mean_states_per_eV_per_atom_in_ranges_from_the_fermi_level": {"−1.5 to 0 eV": 1.19, "−0.3 to 0 eV": 0.23, "0 to 0.3 eV": 0.25, "0 to 1.5 eV": 0.53}, "shares_at_the_fermi_level_percent": {"Co 3d": 70, "Ge 4p": 16, "Ge 4s": 2, "the rest": 13}, "states_at_the_fermi_level_per_eV_per_atom_of_its_element": {"Co 3d": 0.29, "Ge 4s": 0.015, "Ge 4p": 0.13}}, "structure": {"cell": {"a": 5.798}, "sites": [["Mg", "4a", 0, 0, 0], ["Co", "8c", 0.25, 0.25, 0.25], ["Ge", "4b", 0.5, 0.5, 0.5]], "relaxed_in": "r²SCAN", "starting_structure": "a calculated one from the Alexandria database"}, "ground_state": {"method": "r²SCAN", "program": "our DFT code", "energy_above_hull_meV_per_atom": 130, "magnetic_order": "antiferromagnetic"}, "notes_on_the_results": {"notes": ["Within 1.5 eV of the Fermi level the density of states, per eV and atom and averaged over about 0.1 eV, is highest (2.55) at −1.35 eV. It stays above half of that from −2.08 to −0.83 eV, which reaches beyond those 1.5 eV. Within 1.5 eV of the Fermi level it is lowest (0.21) at the Fermi level.", "The remaining notes are on the crystal's structure and ground state.", "In its magnetic order, a distortion strains the crystal by up to 2.7%, which is averaged out in the structure that is given."]}, "run_times": {"this_property": ["Our DFT code, r²SCAN single point with density of states (8 atoms, 486 k-points, 2,816-point k-mesh for the density of states, spin-polarised): 24 s on 16 vCPUs (AMD EPYC)."]}}